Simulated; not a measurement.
{"formula": "Ag3Cr2O8", "space_group": "Cmce", "property": "relaxed structure and formation energy", "method": {"name": "r²SCAN", "program": "dft", "known_error": "On oxides and halides in our tests, it missed measured formation enthalpies by 0.07 eV per atom and volumes by 1% on average. Its competing phases and elements may have used any of our builds. Put on one zero, their energies agreed within 0.13 meV per atom in nine of ten, but about one magnetic run in fifty ended in another state."}, "notes": ["A learned potential took the relaxation's first steps, and DFT finished it. No distortion of lower symmetry was looked for, except any that an order of spins or orbitals brings, so the crystal may be unstable against one.", "The hull is built from a list of measured and predicted phases of these elements, in the same method. Most of those were relaxed by a learned potential and then loosely by DFT, which in a few left the potential's cell as it was.", "In our tests the cohesive energies of 22 transition metals missed by 0.4 eV per atom on average, and a compound carries its elements' errors in proportion.", "The states at the Fermi level are averaged over about 0.1 eV.", "A label such as Ag1 counts that element's sites, in the structure's order.", "The formation energy is relative to fcc Ag, antiferromagnetic bcc Cr and O₂ molecules.", "Our list of phases has no other structure of this formula, so none was compared.", "Without a U, r²SCAN can turn an insulating oxide or halide with moments into a metal.", "r²SCAN can give a metal moments that are too large, or that the real one lacks, and can choose the wrong order."], "caution": "Some of these results are doubtful; see the notes after them.", "values": {"formation_energy_eV_per_atom": -1.192, "energy_above_hull_meV_per_atom": 23, "cohesive_energy_eV_per_atom": 4.14, "band_gap_eV": 0.0, "states_at_fermi_level_per_eV_per_atom": 0.29, "unenhanced_sommerfeld_coefficient_mJ_per_K2_per_mol_of_atoms": 0.68, "density_g_per_cm3": 5.28, "volume_Å3_per_atom": 13.45, "magnetic_order": "ferromagnetic", "kind_of_order_is_decided_in_this_method": false, "net_moment_μB_per_formula_unit": 0.94, "dimensions_of_bonding": 3, "is_polar": false, "nearest_neighbours_Å": {"Cr–O": 1.64, "Ag–O": 2.17}, "neighbours": {"Ag1": "6 O (2 at 2.25 and 4 at 2.51 Å) and 4 Ag at 3.13 Å [AgO₆ octahedron, uneven bonds, angles 75 to 105°]", "Ag2": "6 O (2 at 2.17, 2 at 2.33 and 2 at 2.51 Å) and 2 Ag at 3.13 Å [AgO₆ octahedron, uneven bonds, angles 80 to 97°]", "Cr": "4 O (1 at 1.64, 2 at 1.65 and 1 at 1.67 Å) [CrO₄ tetrahedron]", "O1": "1 Cr at 1.67 Å and 3 Ag (1 at 2.25 and 2 at 2.51 Å)", "O2": "1 Cr at 1.64 Å and 2 Ag at 2.33 Å", "O3": "1 Cr at 1.65 Å and 2 Ag at 2.17 and 2.51 Å"}, "shortest_distances_of_other_pairs_Å": {"Ag–Cr": 3.51, "Cr–Cr": 3.71}, "lowest_mixture_of_other_formulas": [{"formula": "Ag2CrO4", "space_group": "Pnma", "share_of_atoms": 0.538, "formation_energy_eV_per_atom": -1.17, "structure_is_from": "the Materials Project"}, {"formula": "Ag2Cr2O7", "space_group": "P-1", "share_of_atoms": 0.423, "formation_energy_eV_per_atom": -1.38, "structure_is_from": "the Materials Project"}, {"formula": "O2", "space_group": "C2/m", "share_of_atoms": 0.038, "formation_energy_eV_per_atom": -0.028, "structure_is_from": "the Materials Project"}], "energy_above_that_mixture_meV_per_atom": 23}, "structure": {"cell": {"a": 6.709, "b": 12.321, "c": 8.462}, "sites": [["Ag", "4a", 0, 0, 0], ["Ag", "8e", 0.25, 0.1289, 0.25], ["Cr", "8f", 0, 0.1288, 0.614], ["O", "8f", 0, 0.0222, 0.7357], ["O", "8f", 0, 0.2423, 0.7163], ["O", "16g", 0.203, 0.1238, 0.5038]], "relaxed_in": "r²SCAN", "before_relaxation": {"source": "a calculated one from the Alexandria database", "space_group": "Cmce", "cell": {"a": 6.994, "b": 12.581, "c": 8.518}, "sites": [["Ag", "4a", 0, 0, 0], ["Ag", "8e", 0.25, 0.1317, 0.25], ["Cr", "8f", 0, 0.129, 0.6135], ["O", "8f", 0, 0.0249, 0.7403], ["O", "8f", 0, 0.2446, 0.7105], ["O", "16g", 0.1976, 0.1216, 0.5027]]}}, "notes_on_the_results": {"notes": ["Through its 6 O, each Ag shares edges with 4 Ag, and corners with 6 Cr. Through its 4 O, Cr shares corners with 9 Ag.", "The magnetic order is undecided, since the lowest states are too close to rank with confidence.", "Its Fermi level lies about 0.5 eV below a gap of about 1.2 eV, with 2 holes between them for every 26 atoms."]}, "run_times": {"relaxation_and_ground_state": ["The learned potential PET-OMat, first guess at the structure, which DFT may not use (26 atoms): 11 s on 4 vCPUs (Intel Xeon).", "r²SCAN single point, 2 runs (26 atoms): 22 s (90 k-points, light settings) and 38 s (36 k-points, spin-polarised) on 4 vCPUs (AMD EPYC).", "r²SCAN single point, 25 runs: from 9 s (26 atoms, 90 k-points, spin-polarised, light settings) to 62 s (52 atoms, 54 k-points, spin-polarised, light settings) on 16 vCPUs (AMD EPYC), summing to 11 min.", "r²SCAN relaxation, 7 runs: from 25 s (26 atoms, 144 k-points, 7 steps) to 10 min (52 atoms, 60 k-points, spin-polarised, 15 steps) on 16 vCPUs (AMD EPYC), summing to 35 min.", "r²SCAN single point with band energies, 2 runs (26 atoms, 240 k-points, spin-polarised): 41 s (bands at 133 k-points) and 43 s (bands at 4 k-points) on 16 vCPUs (AMD EPYC).", "Together these used 13 vCPU-hours."]}}